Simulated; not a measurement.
{"formula": "Mn8Ge2B3", "space_group": "Pmmn", "property": "magnetic moments under pressure", "method": {"name": "r²SCAN, from cells of slightly less and more volume with the shape and atoms relaxed, at 0 K", "program": "dft", "known_error": "In our tests of r²SCAN on three strongly magnetic metals, the net moment's fall with pressure was within 12% of the measured one in two of them, but three times too small in YFe₂, and in 29 crystals whose d ln m/d ln V was 1 or more, another meta-GGA found no magnetic order in half, and typically differed by a factor of two in the rest."}, "notes": ["r²SCAN can give V, Cr or Mn moments that are too large, or that the real metal lacks, and may then make it far too soft. In one test, on ten metals in which a third or more of the atoms were of those elements and had at least 1 μB, three bulk moduli were 24 to 43% below the measured ones, and the rest within 18%.", "The remaining notes are on the crystal's structure and ground state.", "A non-collinear magnetic order, of which none was calculated, may be lower.", "r²SCAN can give a metal moments that are too large, or that the real one lacks, and can choose the wrong order.", "r²SCAN's large moments on Mn made several metals' volumes over 5% too large in our tests."], "caution": "The crystal's structure or ground state is in some doubt; see the notes after the results.", "values": {"log_moment_slope_with_log_volume": 0.97, "hydrostatic_bulk_modulus_GPa": 124}, "structure": {"origin_choice": 2, "cell": {"a": 3.013, "b": 15.412, "c": 6.463}, "sites": [["Mn", "2a", 0.25, 0.25, 0.0812], ["Mn", "2b", 0.25, 0.75, 0.2885], ["Mn", "4e", 0.25, 0.0319, 0.2099], ["Mn", "4e", 0.25, 0.1065, 0.6416], ["Mn", "4e", 0.25, 0.6647, 0.6536], ["Ge", "4e", 0.25, 0.622, 0.0398], ["B", "2a", 0.25, 0.25, 0.4761], ["B", "4e", 0.25, 0.5299, 0.5308]], "relaxed_in": "r²SCAN", "starting_structure": "a guess, made by putting other elements into another crystal's structure, and relaxing or resizing it with learned potentials"}, "ground_state": {"method": "r²SCAN", "program": "dft", "energy_above_hull_meV_per_atom": 47, "magnetic_order": "antiferromagnetic"}, "notes_on_the_results": {"notes": ["With 2% less and more volume (steps of 0.02 in ln V), and the shape and atoms relaxed, in the same magnetic order, the pressure changes by +2.60 and −2.37 GPa, which is a bulk modulus of 124 GPa. Each 1% of volume changes a by 0.32%, b by 0.34% and c by 0.34%.", "The integral of the spin density's size, which is 2.07 μB per atom, changes by −1.98% when squeezed and by +1.89% when stretched, so d ln m/d ln V is 0.97.", "The remaining notes are on the crystal's structure and ground state.", "Against the structure on which the magnetic orders were first compared, the lowest one's relaxation strains the crystal by up to 2.4% and shifts atoms by up to 0.11 Å."]}, "run_times": {"this_property": ["r²SCAN relaxation in a fixed cell, 6 runs (52 atoms, 156 k-points, spin-polarised): from 1.9 min (2 steps) to 3.5 min (4 steps) on 16 vCPUs (Intel Xeon), summing to 17 min."]}}